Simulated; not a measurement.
{"formula": "Ca4BiAsO", "space_group": "I4mm", "property": "Seebeck coefficient against doping and temperature", "of": {"carriers": "electrons"}, "method": {"name": "Boltzmann equation at a constant relaxation time, on r²SCAN's bands with spin–orbit coupling", "program": "The DFT code and BoltzTraP2 26.3.1", "known_error": "In our only tests with gaps over 1 eV in r²SCAN, on three oxides and TiCoSb, whose gaps reach 2.2 eV, it fell short of all 14 measured coefficients, typically by a third. Our checks add no k-points between the lines that a note describes, so a value can occasionally be off by several times what they show, above all where many bands cross near an edge, as in a supercell."}, "notes": ["Each mass is that of one parabolic band with as many electrons and the same conductivity or Seebeck coefficient.", "The values without an axis are for grains of all orientations side by side.", "While one sign of carrier conducts, the coefficient depends on how the relaxation time changes with energy, and not on its length. The second set of values has scattering in proportion to the density of states, which in doped crystals missed measurements by more, nearly always falling short, and sometimes had the wrong sign.", "Doping only moves the Fermi level in the static crystal's bands, which is crude at 10²¹ per cm³. Phonon drag and polarons are left out, and whether the crystal can be so doped or so heated isn't calculated.", "The remaining notes are on the crystal's structure and ground state.", "Without spin–orbit coupling, the gap in r²SCAN of a compound of Pb, Bi or Po can be far wider than the real one, as it is in PbTe and Bi₂Te₃.", "With spin–orbit coupling a gap in r²SCAN is usually too narrow, so it needn't be nearer the real one than the gap without."], "caution": "Some of these results are doubtful; see the notes after them.", "structure": {"cell": {"a": 4.613, "c": 16.346}, "sites": [["Ca", "2a", 0, 0, 0], ["Ca", "2a", 0, 0, 0.348], ["Ca", "4b", 0, 0.5, 0.1556], ["Bi", "2a", 0, 0, 0.8023], ["As", "2a", 0, 0, 0.5283], ["O", "2a", 0, 0, 0.142]], "relaxed_in": "r²SCAN", "starting_structure": "a calculated one from the Open Quantum Materials Database"}, "values": {"net_doping_per_cm3": [1e+18, 1e+19, 1e+20, 1e+21], "seebeck_coefficient_microvolt_per_K": {"300 K": [-361, -177, -58, null], "600 K": [-462, -269, -115, -59], "900 K": [-529, -338, -170, -85]}, "seebeck_coefficient_with_scattering_by_density_of_states_microvolt_per_K": {"300 K": [-308, -127, -17, null], "600 K": [-395, -203, -47, 22], "900 K": [-449, -256, -82, 18]}, "seebeck_coefficient_by_axis_microvolt_per_K": {"a": {"300 K": [-361, -176, -58, null], "600 K": [-462, -269, -117, -56], "900 K": [-530, -339, -171, -82]}, "c": {"300 K": [-368, -183, -57, null], "600 K": [-463, -269, -102, null], "900 K": [-523, -330, -156, null]}}, "conductivity_over_relaxation_time_1e18_per_ohm_m_s": {"300 K": [0.092, 0.88, 6.8, null], "600 K": [0.079, 0.77, 6.3, 36], "900 K": [0.067, 0.65, 5.7, 33]}, "conductivity_over_relaxation_time_by_axis_1e18_per_ohm_m_s": {"a": {"300 K": [0.13, 1.2, 9.2, null], "600 K": [0.11, 1.0, 8.6, 50], "900 K": [0.091, 0.89, 7.8, 46]}, "c": {"300 K": [0.023, 0.23, 1.9, null], "600 K": [0.021, 0.21, 1.7, null], "900 K": [0.017, 0.17, 1.4, null]}}, "undoped_seebeck_coefficient_microvolt_per_K": {"600 K": -61, "900 K": -50}, "undoped_seebeck_coefficient_with_scattering_by_density_of_states_microvolt_per_K": {"600 K": -231, "900 K": -171}, "undoped_seebeck_coefficient_by_axis_microvolt_per_K": {"a": {"600 K": -39, "900 K": -35}, "c": {"600 K": -360, "900 K": -259}}, "undoped_conductivity_over_relaxation_time_1e18_per_ohm_m_s": {"600 K": 0.00012, "900 K": 0.0067}, "undoped_conductivity_over_relaxation_time_by_axis_1e18_per_ohm_m_s": {"a": {"600 K": 0.00017, "900 K": 0.0093}, "c": {"600 K": 2.6e-05, "900 K": 0.0014}}, "undoped_carriers_of_each_sign_per_cm3": {"600 K": 840000000000000.0, "900 K": 5.4e+16}, "fermi_level_above_the_conduction_band_bottom_eV": {"300 K": [-0.04, 0.03, 0.18, null], "600 K": [-0.15, -0.02, 0.16, 0.49], "900 K": [-0.28, -0.1, 0.12, 0.46]}, "conductivity_mass_in_electron_masses": {"300 K": [0.31, 0.32, 0.41, null], "600 K": [0.36, 0.37, 0.45, 0.78], "900 K": [0.42, 0.43, 0.5, 0.85]}, "seebeck_mass_in_electron_masses": {"300 K": [0.36, 0.36, 0.42, null], "600 K": [0.39, 0.4, 0.46, 1.0], "900 K": [0.45, 0.46, 0.53, 0.99]}, "highest_power_factor_over_relaxation_time_1e10_W_per_m_K2_s": {"300 K": 3.9, "600 K": 13, "900 K": 24}, "doping_at_that_power_factor_per_cm3": {"300 K": 9e+20, "600 K": 1e+21, "900 K": 1e+21}, "seebeck_coefficient_at_that_power_factor_microvolt_per_K": {"300 K": -33, "600 K": -59, "900 K": -85}, "with_a_coefficient_of_at_least_100_microvolt_per_K": {"highest_power_factor_over_relaxation_time_1e10_W_per_m_K2_s": {"300 K": 2.9, "600 K": 8.5, "900 K": 22}, "doping_at_that_power_factor_per_cm3": {"300 K": 2e+19, "600 K": 1e+20, "900 K": 5e+20}, "seebeck_coefficient_at_that_power_factor_microvolt_per_K": {"300 K": -135, "600 K": -101, "900 K": -100}}, "gap_of_these_bands_eV": 1.05}, "ground_state": {"method": "r²SCAN", "program": "dft", "energy_above_hull_meV_per_atom": 2, "magnetic_order": "none"}, "notes_on_the_results": {"notes": ["The bands have a gap of 1.05 eV, against a gap of 1.45 eV without spin–orbit coupling.", "Within 0.3 eV of their bottom, the conduction bands have minima at the zone-boundary point k = (0, 0, 1) (one valley). Here k is in the reciprocal axes of the conventional cell. Valleys with a barrier of under 15 meV between them count as one. Where two bands cross, the interpolation can make the crossing look like a valley.", "The sums count the calculated bands' states within 1.2 eV of the band edges, with BoltzTraP2's limit on the Fermi function's argument (fd._FD_XMAX) set to 60. For the second set, our script finds the mean squared velocity at each energy in bins of 0.005 meV, on up to eight randomly shifted k-meshes.", "BoltzTraP2 interpolated the bands from 197 k-points that symmetry leaves distinct, and misses further points near the edges by about 1 meV. The crystal's lattice planes lie up to 8.2 Å apart, so each k-point near a band edge was put on a line of 12 across the zone, at right angles to those planes. As a check, the sums were repeated with lines of half as many, and with a Fourier series that is smoother from one line to the next, each time with other random shifts. That changes the given tables of Seebeck coefficients and conductivities by 3% or less, with a coefficient's size taken as at least 86 μV/K and at most 500. Any that it changes by over 5%, or doesn't give, is null, as is an axis's coefficient wherever its conductivity is. So is any mass or power factor that rests on one, or itself changes by over 10%, or whose best doping isn't settled.", "The undoped values hang on the gap, and the coefficient above all on the assumption that electrons and holes have the same relaxation time. At 600 and 900 K they hold only for a perfect crystal, since a real one's defects can outnumber so few carriers. At 300 K so few carriers cross the gap that they aren't given.", "A Seebeck coefficient is also null where the Fermi level would lie over 0.5 eV beyond the gap, which wasn't calculated.", "The highest power factor is sought among the dopings of 10¹⁷ to 10²¹ per cm³ that give the coefficient the carriers' own sign, and leave the Fermi level within 0.5 eV of the gap. At 300, 600 and 900 K it is still rising at one of those limits. At 300, 600 and 900 K its coefficient is under 100 μV/K in size, so the carriers' own conduction of heat would leave a poor thermoelectric."]}, "run_times": {"this_property": ["r²SCAN+SOC single point with band energies, 3 runs (7 atoms, 75 k-points): from 8 s (bands at 40 k-points) to 27 s (bands at 48 k-points) on 16 vCPUs, summing to 53 s.", "r²SCAN+SOC single point with band energies (7 atoms, 75 k-points, bands at 109 k-points): 2.6 min on 4 vCPUs (Intel Xeon).", "BoltzTraP2, band interpolation and Boltzmann transport, 3 runs (7 atoms, 18 bands): from 22 s to 26 s (both of those: 197 irreducible k-points) on 4 vCPUs (AMD EPYC), summing to 72 s.", "BoltzTraP2, band interpolation and search for valleys (7 atoms, 18 bands, 94 irreducible k-points): 3 s on 4 vCPUs (AMD EPYC).", "Together these used 30 vCPU-minutes."]}}